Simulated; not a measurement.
{"formula": "Ba3Dy2P4S16", "space_group": "Pbcn", "property": "relaxed structure and ground state", "method": {"name": "RPBE", "program": "our DFT code", "in_general": "The crystal is relaxed with density functional theory in our DFT code, a plane-wave PAW code, using RPBE, a GGA functional, with spin. DFT starts from a learned potential's guess (PET-MAD or PET-OMat) where that lies near the starting structure, and from the starting structure too where the guess goes far. A few collinear magnetic orders are tried wherever a moment survives, and the relaxation keeps the starting symmetry unless such an order lowers it. All this is at 0 K, for perfectly ordered crystals, without zero-point energy, spin–orbit coupling, a Hubbard U or long-range dispersion forces.", "caveats": ["Holding 4f in the core can leave false steps in formation energy against La and Lu, which keep it in the valence. We haven't measured them in RPBE. A frozen 4f shell overstates the lanthanides' contraction. In our r²SCAN tests against measured cells, insulators' volumes were typically 2% too large with Pr or Nd and 1 to 2% too small with Dy to Tm, against 0.5% too large with Y, La or Lu.", "Our PAW files hold the 4f electrons of Dy in the core, as those of a trivalent ion, so its 4f moments and levels are left out unless a method treats that shell by name."]}, "notes": ["Dy is calculated as trivalent, with its 4f electrons held in the core, so their moment and levels are left out. Its PAW file is pslibrary's, regenerated by Quantum ESPRESSO 7.5's atomic code with an added f projector that was set by agreement with VASP.", "Holding 4f in the core can leave false steps in formation energy against La and Lu, which keep it in the valence. We haven't measured them in RPBE. A frozen 4f shell overstates the lanthanides' contraction. In our r²SCAN tests against measured cells, insulators' volumes were typically 2% too large with Pr or Nd and 1 to 2% too small with Dy to Tm, against 0.5% too large with Y, La or Lu."], "values": {"volume_Å3_per_atom": 27.79, "density_g_per_cm3": 3.28, "formation_energy_eV_per_atom": -1.134, "band_gap_eV": 2.52, "least_direct_gap_eV": 2.52, "magnetic_order_without_4f_moments": "none"}, "structure": {"cell": {"a": 19.971, "b": 10.658, "c": 13.058}, "sites": [["Ba", "4c", 0, 0.1082, 0.25], ["Ba", "8d", 0.2254, 0.2057, 0.5891], ["Dy", "8d", 0.072, 0.375, 0.886], ["P", "8d", 0.1006, 0.4953, 0.14], ["P", "8d", 0.1312, 0.0709, 0.9464], ["S", "8d", 0.0179, 0.3887, 0.0979], ["S", "8d", 0.0339, 0.1252, 0.9136], ["S", "8d", 0.067, 0.3244, 0.6695], ["S", "8d", 0.1497, 0.0727, 0.1031], ["S", "8d", 0.1486, 0.1024, 0.3863], ["S", "8d", 0.1483, 0.4367, 0.2678], ["S", "8d", 0.1635, 0.4956, 0.5153], ["S", "8d", 0.1881, 0.2157, 0.8809]], "relaxed_in": "RPBE", "starting_structure": "a measured one from the Crystallography Open Database", "before_relaxation": {"space_group": "Pbcn", "cell": {"a": 19.112, "b": 10.265, "c": 12.602}, "sites": [["Ba", "4c", 0, 0.1194, 0.25], ["Ba", "8d", 0.2277, 0.2107, 0.6114], ["Dy", "8d", 0.0734, 0.3718, 0.887], ["P", "8d", 0.1025, 0.495, 0.1398], ["P", "8d", 0.1312, 0.0615, 0.9513], ["S", "8d", 0.0157, 0.3867, 0.0996], ["S", "8d", 0.0315, 0.1185, 0.9146], ["S", "8d", 0.0692, 0.3189, 0.6683], ["S", "8d", 0.1469, 0.0691, 0.1131], ["S", "8d", 0.1502, 0.1175, 0.3944], ["S", "8d", 0.1525, 0.433, 0.2695], ["S", "8d", 0.1681, 0.4938, 0.514], ["S", "8d", 0.1925, 0.207, 0.8854]]}}, "measured": ["The calculation began from the structure of COD 4000670 (Klawitter et al., Chemistry of Materials, 2005, doi:10.1021/cm051860n)."], "notes_on_the_results": {"notes": ["Relaxed Ba₃Dy₂P₄S₁₆: space group Pbcn, 100 atoms in the primitive cell, 27.79 Å³ per atom, 3.28 g/cm³", "Neighbours: Ba1 has 8 S at 3.35 to 3.61 Å [distorted BaS₈ cube]. Ba2 has 9 S at 3.25 to 3.88 Å. Dy has 8 S at 2.79 to 3.10 Å. P1 and P2 have 4 S at 2.02 to 2.10 Å. S1 and S3 have 1 P at 2.07 to 2.08 Å, 2 Dy at 2.88 to 3.10 Å and 1 Ba at 3.57 to 3.61 Å. S2 has 1 P at 2.07 Å, 1 Dy at 2.79 Å and 1 Ba at 3.35 Å. S4 has 1 P at 2.08 Å and 3 Ba (1 at 3.34, 1 at 3.44 and 1 at 3.57 Å). S5 has 1 P at 2.04 Å and 2 Ba at 3.25 and 3.46 Å. S6 has 1 P at 2.02 Å, 1 Dy at 2.96 Å and 1 Ba at 3.76 Å. S7 has 1 P at 2.06 Å, 1 Dy at 2.84 Å and 2 Ba at 3.30 and 3.46 Å. S8 has 1 P at 2.10 Å, 1 Dy at 2.87 Å and 2 Ba at 3.33 and 3.88 Å. The shortest Ba–P distance is 3.96 Å.", "Formation energy: −1.134 eV per atom, from bcc Ba (space group Im-3m), hcp Dy (space group P6_3/mmc), black P (space group Cmce; measured enthalpies usually start from red P or else from white P, which lies higher) and orthorhombic S₈ (space group Fddd).", "Magnetism: no moments survive from a start with parallel spins. Dy's 4f moment is left out, since its 4f electrons are held in the core.", "Band gap (RPBE): 2.52 eV, direct, at a point near k = (0, 0, 0.11). Here k is in the reciprocal axes of the conventional cell."]}, "run_times": {"this_calculation": ["The learned potential PET-OMat, first guess at the structure, which DFT may not use (100 atoms): 16 s on 4 vCPUs (AMD EPYC).", "Our DFT code, RPBE single point, 2 runs (100 atoms): 2.4 min (4 k-points, spin-polarised) and 4.3 min (18 k-points) on 16 vCPUs (Intel Xeon).", "Our DFT code, RPBE relaxation (100 atoms, 4 k-points, 11 steps): 8.4 min on 16 vCPUs (Intel Xeon).", "Our DFT code, RPBE single point with band energies, 3 runs (100 atoms, 4 k-points): from 2.4 min (bands at 5 k-points) to 8.7 min (bands at 19 k-points) on 16 vCPUs (Intel Xeon), summing to 14 min.", "Together these used 7.9 vCPU-hours."]}}